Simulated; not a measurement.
{"formula": "UO2(NO3)2·6H2O", "space_group": "Cmc2_1", "property": "effective masses", "method": {"name": "r²SCAN+rVV10 without spin–orbit coupling or phonons, as the bare bands' conductivity masses, averaged over each edge's carriers at 300 K", "program": "The DFT code and BoltzTraP2 26.3.1"}, "notes": ["A carrier's mass is the harmonic mean over directions.", "The distance to the next band is the least at one k-point, among the states within 0.1 eV of the edge.", "A density-of-states mass gives the effective density of states at 300 K, and can lie under the conductivity mass where a band isn't parabolic.", "Values are capped at 50 mₑ. A heavier mass is only rough, and the interpolation's noise can make it far too light.", "In reality an actinide's 5f bands are much changed by spin–orbit coupling and by correlation, which are left out, so the figures for any edge that is made of them are only a rough guide.", "Coordinates of k are in the reciprocal axes of the conventional cell.", "The remaining notes are on the crystal's structure and ground state.", "Where empty 5f levels set the gap, that in r²SCAN+rVV10 can be far narrower than a hybrid functional's, and we haven't tested it against measurement.", "With spin–orbit coupling a gap in r²SCAN+rVV10 is usually too narrow, so it needn't be nearer the real one than the gap without."], "caution": "Some of these results are doubtful; see the notes after them.", "values": {"electron_mass_mₑ": "over 50", "electron_masses_by_direction_mₑ": {"along b": "over 50", "along c": "over 50", "along a": "over 50"}, "electron_density_of_states_mass_mₑ": 45, "effective_density_of_conduction_states_at_300_K_per_cm3": 7.6e+21, "conduction_bottom_at": "zone-boundary point k = (0.5, 0.5, 0)", "distance_to_the_next_conduction_band_eV": 0.0, "hole_mass_mₑ": 41, "hole_masses_by_direction_mₑ": {"along c": 23, "along b": 50, "along a": "over 50"}, "hole_density_of_states_mass_mₑ": 17, "effective_density_of_valence_states_at_300_K_per_cm3": 1.7e+21, "valence_top_at": "Γ", "distance_to_the_next_valence_band_eV": 0.0}, "structure": {"cell": {"a": 12.788, "b": 7.8, "c": 11.076}, "sites": [["N", "4a", 0, 0.0106, 0], ["N", "4a", 0, 0.2914, 0.296], ["H", "8b", 0.1309, 0.2923, 0.5802], ["H", "8b", 0.1303, 0.0507, 0.241], ["H", "8b", 0.2005, 0.1006, 0.6933], ["H", "8b", 0.2307, 0.3174, 0.9797], ["H", "8b", 0.2308, 0.4293, 0.8562], ["H", "8b", 0.236, 0.3605, 0.6401], ["U", "4a", 0, 0.3659, 0.9121], ["O", "4a", 0, 0.1416, 0.525], ["O", "4a", 0, 0.1463, 0.2511], ["O", "4a", 0, 0.2742, 0.7659], ["O", "4a", 0, 0.4581, 0.059], ["O", "8b", 0.084, 0.0947, 0.9855], ["O", "8b", 0.0839, 0.3676, 0.3207], ["O", "8b", 0.1862, 0.3749, 0.9185], ["O", "8b", 0.2033, 0.2639, 0.5956], ["O", "8b", 0.2023, 0.0112, 0.2357]], "relaxed_in": "r²SCAN+rVV10", "starting_structure": "a calculated one from the Materials Project"}, "ground_state": {"method": "r²SCAN+rVV10", "program": "dft", "energy_above_hull_meV_per_atom": 0, "magnetic_order": "none"}, "notes_on_the_results": {"notes": ["The conduction band comes within 0.02 eV of its bottom at Γ too.", "Electrons, whose edge lies at the zone-boundary point k = (0.5, 0.5, 0): 4100 mₑ along b, 11000 along c and 19000 along a, with a harmonic mean of 7700. Their band comes within 0.02 eV of that edge at Γ, where the gap counts as direct. Their density-of-states mass, with all bands and valleys, is 45.2 mₑ. Two bands meet at the edge, to within 5 meV.", "Holes, whose edge lies at Γ: 23.4 mₑ along c, 49.9 along b and 99 along a, with a harmonic mean of 41.1. Their density-of-states mass, with all bands and valleys, is 16.6 mₑ. At the edge's own wavevector, the next band lies 0.03 eV lower. Among the states within 0.1 eV of the edge, that vertical distance falls to zero.", "With spin–orbit coupling the valence top is at a point near k = (0.25, 0, 0), so the holes' masses may differ from these.", "A check of the slopes at some points suggests that the interpolation makes the holes about 10% too heavy."], "on_the_method": {"known_error": "We have no test on crystals of molecules or on bands as narrow as its electrons' and holes', whose masses depend strongly on the functional, and whose real carriers often hop as small polarons."}}, "run_times": {"this_property": ["r²SCAN+rVV10 single point with band energies, 6 runs (58 atoms, 18 k-points): from 8 s (bands at 1 k-point) to 3.3 min (bands at 320 k-points) on 16 vCPUs, summing to 6.8 min.", "BoltzTraP2, band interpolation and Boltzmann transport (58 atoms, 16 bands, 84 irreducible k-points): 7 s on 4 vCPUs (AMD EPYC).", "Together these used 1.8 vCPU-hours."]}}